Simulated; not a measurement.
{"fragment": "NH3", "formula": "H3N", "covered_by": "cymene*, 1 in the cell, or 0.6 a nm²", "abbreviations": {"cymene": "p-cymene, C10H14"}, "face": "Ru(10-15)", "about": "Part of a network of reactions for the thermal atomic layer deposition of Ru on itself. The slab was cut from the crystal at rev-vdW-DF2's lattice (a = 2.711, c = 4.276 Å), and is 7.2 Å thick, with its lowest 50% of atoms held. It has narrow (0001) terraces, between steps of both close-packed sorts. In rev-vdW-DF2's tests of this slab with Cl, CO and an adatom, a finer k-mesh than the energies' moved an energy of adsorption by up to 0.01 eV (0.6%), a wider cell (where the site was the same) by 0.01 eV (0.6%), and more held layers by 0.13 eV (7.0%), where the percentages are of those energies' mean size.", "method": "Plane-wave PAW DFT in our DFT code. rev-vdW-DF2 made the structures and vibrations, from starts that learned potentials proposed, and r²SCAN+rVV10, optB88-vdW and RPBE are single points on those structures. optB88-vdW is close kin to rev-vdW-DF2, so their agreement shows little. RPBE has no dispersion, so it binds large fragments too weakly, to the slab and to each other. A star marks what is adsorbed. Energies are electronic, with no zero-point energy unless they say so. PET-MAD ran with D3 dispersion. The slab is Ru100, with its lowest 50 atoms held, in a cell of 1.69 nm² by 25 Å, with a dipole correction. Its k-mesh is 2×2 shifted for structures and 2×2 shifted for energies, which are extrapolated from a Gaussian smearing of 0.2 eV. Each energy had a search for lower electronic states. rev-vdW-DF2's also tested for a magnet, and the other methods have spin only where it found one. In a bond or a structure the slab's atoms are marked (s) and the layer's (l), and z is from the slab's highest atom under the layer alone. Atoms count as bonded within 1.22 times the sum of their covalent radii plus 0.1 Å, and hollows of different stacking aren't told apart. Wavenumbers are with the slab held still, so by the reduced mass the stretch of a bond to one of its atoms is too low, by up to about half where that atom is much the lighter. The layer is held still too, so the stretch of a heavy atom's bond to one of its light atoms can be several times too low. The layer's copies are spectators, and whatever the equation names is added to them. Every structure has that same count, which stay whole on the slab but are arranged anew, and its energy is taken against the layer alone, as its own search arranged it, which needn't be the lowest way. What is added can squeeze the spectators into the rest of a small cell, which can cost more than on a wide face at this coverage. Only a metal atom that is added, bare or in a complex, may bond to spectators, and not if one of its ligands is their like. Any other bond to one counts as another species, and so as another step. Whether such a layer would form, or last at a process's temperature, isn't tested here.", "the_layer_alone_in_rev-vdW-DF2": {"copies_by_their_bonds": {"C to 1 Ru (×5); H to 1 Ru": 1}}, "known_errors": ["Against 9 binding energies of H, O and small molecules on Ru, Rh and Ir, derived from measurements, the mean absolute error was 0.33 eV (29% of the mean size) in rev-vdW-DF2, 0.49 (43%) in r²SCAN+rVV10, 0.33 (29%) in optB88-vdW and 0.29 (25%) in RPBE. In rev-vdW-DF2, all of them were too strong. RPBE's error is mostly that of NH₃ and two alkanes, which it binds too weakly or not at all. In rev-vdW-DF2, 7 differences between them of over 0.2 eV (0.61 on average) were 25% off, and 100% had the right sign. So rev-vdW-DF2 missed our pass mark (0.2 eV and 25%, with differences under 50% off and 85% right in sign). Trends between faces are barely tested. No measured case had a halogen, a precursor or a large ligand, or was on Mo or a compound.", "That check is of clean faces. Among spectators only two values were checked, water's binding among O on Ru and CO's barrier to burning among O on Rh (with 0.44 of a layer, against the measured 0.5), and the mean absolute error was 0.18 eV (20% of the mean size) in rev-vdW-DF2, 0.33 (37%) in r²SCAN+rVV10, 0.18 (21%) in optB88-vdW and 0.27 (30%) in RPBE. These are too few for a pass.", "A lower arrangement may exist. A fragment that is no step's reactant has seldom had such a start.", "Of 161 random states and tops on covered faces, a search twice as long from another seed found one lower by over 0.1 eV for 29 (18%), by 1.12 eV at most, and only a higher one for 25. It found one for 1 of the 2 that had none.", "In 14 random cases with no spin in the narrower cells, VASP's r²SCAN+rVV10 gave the saddles' heights over their two ends within 0.008 eV of this program's on average (1.0% of their mean size), and 0.04 eV at worst."], "search": "The learned potential PET-MAD relaxed 66 starts, and then 32 changes to the lowest. Another learned potential relaxed the lowest again. DFT relaxed 4 of the proposed structures.", "reaction": "NH3(g) → NH3*", "its_energy_eV": {"covered": {"rev-vdW-DF2": -1.21, "r²SCAN+rVV10": -1.33, "optB88-vdW": -1.21, "RPBE": -0.71, "range": "0.62 eV, 56% of their mean size (0.12 eV without RPBE)", "signs": "agree"}, "clean": {"rev-vdW-DF2": -1.35, "r²SCAN+rVV10": -1.48, "optB88-vdW": -1.33, "RPBE": -0.85}}, "rise_from_the_clean_face_eV": {"rev-vdW-DF2": 0.14, "r²SCAN+rVV10": 0.16, "optB88-vdW": 0.12, "RPBE": 0.13, "range": "0.04 eV, 29% of their mean size (0.04 eV without RPBE)", "signs": "agree"}, "in_rev-vdW-DF2": {"bonded": "N to 1 Ru", "bonded_on_the_clean_face": "N to 1 Ru", "bonds_to_the_slab_Å": {"N1–Ru(s)": [2.19]}, "own_bonds_Å": {"N1–H2": 1.03, "N1–H3": 1.03, "N1–H4": 1.02}, "bader_charge_e": 0.12, "bader_charges_e": {"N1": -1.03, "H2": 0.39, "H3": 0.39, "H4": 0.37}, "work_function_eV": {"the_layer_alone": 4.07, "with_it": 3.77}, "wavenumbers_cm-1": "92 106 139 336 568 581 1144 1553 1579 3288 3383 3430", "to_the_nearest_spectators_Å": ["H2–H(l) 2.41"], "structure_Å": "N1 0.00 0.00 1.68; H2 -0.12 -1.02 1.70; H3 -0.94 0.40 1.56; H4 0.40 0.32 2.57; Ru(s) 1.15 0.53 -0.11; H(l) 1.84 -2.42 1.83"}, "notes": ["Some of the clean face's values are from a cell of another width."], "run_times": ["a search for a fragment's layers with the learned potential PET-MAD (220 atoms): 4,286 s on 16 vCPUs (AMD EPYC).", "anneals by molecular dynamics, and relaxations with a learned potential, and not DFT (124 atoms): 98 s on one shared H100.", "relaxations with a learned potential, and not DFT, 2 runs (124 to 128 atoms): 2 to 5 s each on one shared H100.", "rev-vdW-DF2 relaxation of a slab in our DFT code, 10 runs (124 to 128 atoms): 366 to 1,173 s each on 16 vCPUs (AMD EPYC, Intel Xeon).", "rev-vdW-DF2 single point on a slab in our DFT code, with a search for lower electronic states, 3 runs (124 to 128 atoms): 75 to 1,983 s each on 16 vCPUs (AMD EPYC, Intel Xeon).", "a search for a fragment's poses with the learned potential PET-MAD (104 atoms): 125 s on 16 vCPUs (Intel Xeon).", "a search for a fragment's poses among spectators with the learned potential PET-MAD (128 atoms): 513 s on 16 vCPUs (AMD EPYC).", "r²SCAN+rVV10 single point on a slab in our DFT code, with a search for lower electronic states, 2 runs (124 to 128 atoms): 300 to 368 s each on 16 vCPUs (AMD EPYC).", "optB88-vdW single point on a slab in our DFT code, with a search for lower electronic states, 2 runs (124 to 128 atoms): 65 s each on 16 vCPUs (AMD EPYC).", "RPBE single point on a slab in our DFT code, with a search for lower electronic states, 2 runs (124 to 128 atoms): 129 to 139 s each on 16 vCPUs (Intel Xeon).", "rev-vdW-DF2 force constants of an adsorbate by finite differences in our DFT code (128 atoms): 851 s on 16 vCPUs (AMD EPYC)."]}